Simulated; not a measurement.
{"formula": "Sc5GeBi4", "space_group": "I4/m", "property": "optical response and colour of a metal", "method": {"name": "r²SCAN+rVV10", "program": "dft", "known_error": "In our tests on 21 metals, its reflectance near 633 nm missed the measured one by 4 percentage points in the median, but by 19 to 28 in copper, TiN and AuAl₂, and in an earlier test by 38 in VN."}, "notes": ["The spectrum is that of independent particles, without local fields or spin–orbit coupling. The free electrons' damping isn't calculated, but taken as 0.1 eV. The transitions between bands are smeared by 0.1 eV, and their lifetimes, which would smooth peaks and dips, are left out.", "A reflectance is a flat surface's at normal incidence, and the colour is that of its mirror reflection in daylight. They and ε are means over polarisations. The film is free-standing and has that mean ε, and the sunlight is AM1.5G. The sphere is far smaller than the wavelength, and a value for a range is a mean over photon energy. The dip is the lowest clear local minimum from 390 to 750 nm, and its place is only rough.", "The lowest plasmon is taken as the first energy at which ε₁ rises through zero with an ε₂ under 2, or under 5 if that zero is sharp. The strongest peak of energy loss can lie far higher. Over 8 eV ε₁ often grazes zero, so the plasmon can be many eV wide, and another zero could have counted. Its energy hasn't been tested against measurement."], "values": {"unscreened_plasma_energy_of_free_electrons_eV": 3.13, "polarisation_of_plasmon_and_onset": "none, as they are those of the mean ε", "lowest_plasmon_eV": 15.41, "interband_onset_eV": 0.35, "reflectance_percent": {"450 nm": 46, "550 nm": 43, "633 nm": 42, "650 nm": 42}, "permittivity_at_633_nm": {"ε1": 8.1, "ε2": 14}, "dip_in_reflectance": {"wavelength_nm": 740, "reflectance_percent": 41}, "interband_ε2": {"0.5 eV": 7.1, "0.75 eV": 29, "1 eV": 26, "1.25 eV": 17, "1.5 eV": 14, "2 eV": 14, "3 eV": 14, "5 eV": 8.4}, "colour_CIELAB": {"L*": 72, "a*": 0, "b*": -3, "C*": 3}, "sunlight_absorbed_by_an_opaque_piece_percent": 53, "daylight_through_a_10_nm_film_percent": 29, "width_of_hyperbolic_range_eV": 0.0, "absorption_of_a_small_sphere_in_water_um2_per_um3": {"400 to 700 nm": 13, "700 to 1350 nm": 6.8}, "mean_interband_ε2_from_800_to_2500_nm": 21}, "structure": {"cell": {"a": 9.307, "c": 5.902}, "sites": [["Sc", "2a", 0, 0, 0], ["Sc", "8h", 0.2207, 0.4027, 0], ["Ge", "2b", 0, 0, 0.5], ["Bi", "8h", 0.0925, 0.6958, 0]], "relaxed_in": "r²SCAN+rVV10", "starting_structure": "a calculated one from the Alexandria database"}, "ground_state": {"method": "r²SCAN+rVV10", "program": "dft", "energy_above_hull_meV_per_atom": 60, "magnetic_order": "none"}, "notes_on_the_results": {"notes": ["The mean ε₁ first rises through zero at 0.49 eV, but with an ε₂ of 14 that is too damped to count as a plasmon. The lowest zero that is sharp, or has little loss, is the plasmon at 15.41 eV.", "Up to 8 eV, the mean ε₂ of the transitions between bands has local peaks of 31 at 0.9 eV and 16 at 2.6 eV. It first reaches 1 at 0.35 eV. A clear window, in which it stays under 1 just above the plasmon, is looked for only where the plasmon lies under 5 eV.", "The absorption of a small sphere of it in water has no strong, clear peak between 0.5 and 5 eV, but rises to 58 μm² per μm³ by 5 eV. The sphere's plasmon needs ε₁ near −3.5 and a small ε₂."]}, "run_times": {"this_property": ["r²SCAN+rVV10 single point with independent-particle optics (10 atoms, 256 k-points, 128-point k-mesh for the optics, 161 bands, k·p interpolation between the k-points): 87 s on 4 vCPUs (AMD EPYC)."]}}